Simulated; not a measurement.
{"formula": "Fe3Rh3Pt2", "space_group": "Pmmm", "property": "magnetic moments under pressure", "method": {"name": "r²SCAN, from cells of slightly less and more volume with the shape and atoms relaxed, at 0 K", "program": "dft", "known_error": "In our tests of r²SCAN on three strongly magnetic metals, the net moment's fall with pressure was within 12% of the measured one in two of them, but three times too small in YFe₂, and in 29 crystals whose d ln m/d ln V was 1 or more, another meta-GGA found no magnetic order in half, and typically differed by a factor of two in the rest."}, "notes": ["The values leave out spin–orbit coupling.", "The remaining notes are on the crystal's structure and ground state.", "r²SCAN puts the magnetic metals Cr, Fe and Co too low in energy beside many of their compounds, so one that has been made can seem unstable, most of all where that element is among its competing phases.", "r²SCAN can give a metal moments that are too large, or that the real one lacks, and can choose the wrong order."], "caution": "The crystal's structure or ground state is in some doubt; see the notes after the results.", "values": {"log_moment_slope_with_log_volume": 0.55, "hydrostatic_bulk_modulus_GPa": 227}, "structure": {"cell": {"a": 3.859, "b": 3.873, "c": 7.326}, "sites": [["Fe", "1a", 0, 0, 0], ["Fe", "1c", 0, 0, 0.5], ["Fe", "1f", 0.5, 0.5, 0], ["Rh", "1h", 0.5, 0.5, 0.5], ["Rh", "2s", 0.5, 0, 0.2398], ["Pt", "2r", 0, 0.5, 0.2431]], "relaxed_in": "r²SCAN", "starting_structure": "a calculated one from the Alexandria database"}, "ground_state": {"method": "r²SCAN", "program": "dft", "energy_above_hull_meV_per_atom": 41, "magnetic_order": "ferrimagnetic"}, "notes_on_the_results": {"notes": ["With 2% less and more volume (steps of 0.02 in ln V), and the shape and atoms relaxed, in the same magnetic order, the pressure changes by +4.76 and −4.33 GPa, which is a bulk modulus of 227 GPa. Each 1% of volume changes a by 0.34%, b by 0.35% and c by 0.30%.", "The integral of the spin density's size, which is 1.40 μB per atom, changes by −1.12% when squeezed and by +1.07% when stretched, so d ln m/d ln V is 0.55. The net moment changes by −0.031 and +0.029 μB per formula unit.", "The remaining notes are on the crystal's structure and ground state.", "Against the structure on which the magnetic orders were first compared, the lowest one's relaxation strains the crystal by up to 2.0% and shifts atoms by up to 0.04 Å."]}, "run_times": {"this_property": ["r²SCAN relaxation in a fixed cell, 6 runs (8 atoms, 810 k-points, spin-polarised): from 20 s (1 step) to 51 s (3 steps) on 16 vCPUs (Intel Xeon), summing to 3.5 min."]}}